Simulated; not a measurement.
{"formula": "Sc3Ni4Sn2Si2", "space_group": "Immm", "property": "orbital make-up of the electronic states", "method": {"name": "r²SCAN, with Löwdin's projections of the states", "program": "our DFT code", "known_error": "In our tests on 61 crystals, our DFT code and VASP agreed within 0.05 eV on a centre and 1 point on a share nine times in ten, but another choice of orbitals often changes a share by 10 to 60% of itself, and typically moves a centre by 0.1 eV, or by 0.3 for an early metal's d and 0.7 for a metal's p."}, "notes": ["Our DFT code projects the states on free atoms' orbitals, made orthogonal by Löwdin's method, and our own script averages over energy, so counts and shares are approximate.", "A shell's centre is the mean energy of the middle 80% of its filled states, over all its element's atoms, and its marks are the means around their 10% and 90% points. Its count includes its share of the bonds, so a formally empty shell has one too.", "Energies are from the Fermi level, and states are counted down to −12 eV, or −17 for Sc 3d, Sn 5s, Sn 5p and Si 3p. A shell may have gaps between its marks, so its centre is a mean and needn't be a level. Weight in a distant band can pull a mark far out, and the centre too.", "Densities of states are of both spins, and are converged to about 5%, except beside narrow peaks and in dips. Those at the Fermi level are averaged over about 0.1 eV, so beside a steep edge they take in its tail.", "The rest of the states lies in shells that aren't named, such as most elements' outer s, or in no orbital, as between the atoms. Most metals' empty p shells aren't projected on, so their neighbours' counts and shares take in part of that weight.", "The d shell of Sc is wide enough to take in part of the neighbours' states, so its weight in the filled states and at the Fermi level can be too high.", "These states are calculated without spin–orbit coupling, which would split Sn 5p."], "values": {"filled_shells": {"Sc 3d": {"electrons_per_atom": 2.0, "centre_eV": -2.09, "lower_mark_eV": -6.2, "upper_mark_eV": -0.3}, "Ni 3d": {"electrons_per_atom": 8.9, "centre_eV": -2.06, "lower_mark_eV": -3.5, "upper_mark_eV": -0.9}, "Sn 5s": {"electrons_per_atom": 1.4, "centre_eV": -7.85, "lower_mark_eV": -9.7, "upper_mark_eV": -4.0}, "Sn 5p": {"electrons_per_atom": 3.2, "centre_eV": -2.73, "lower_mark_eV": -5.9, "upper_mark_eV": -0.6}, "Si 3p": {"electrons_per_atom": 3.2, "centre_eV": -3.57, "lower_mark_eV": -5.6, "upper_mark_eV": -0.8}}, "states_at_the_fermi_level_per_eV_per_atom": 0.43, "mean_states_per_eV_per_atom_in_ranges_from_the_fermi_level": {"−1.5 to 0 eV": 1.0, "−0.3 to 0 eV": 0.55, "0 to 0.3 eV": 0.42, "0 to 1.5 eV": 0.39}, "shares_at_the_fermi_level_percent": {"Ni 3d": 35, "Sc 3d": 34, "Sn 5p": 12, "Si 3p": 11, "Sn 5s": 1, "the rest": 6}, "states_at_the_fermi_level_per_eV_per_atom_of_its_element": {"Sc 3d": 0.54, "Ni 3d": 0.42, "Sn 5s": 0.012, "Sn 5p": 0.3, "Si 3p": 0.27}}, "structure": {"cell": {"a": 3.924, "b": 6.699, "c": 13.305}, "sites": [["Sc", "2a", 0, 0, 0], ["Sc", "4j", 0.5, 0, 0.3648], ["Ni", "8l", 0, 0.305, 0.3106], ["Sn", "4h", 0, 0.2064, 0.5], ["Si", "4i", 0, 0, 0.2187]], "relaxed_in": "r²SCAN", "starting_structure": "a calculated one from the Open Quantum Materials Database"}, "ground_state": {"method": "r²SCAN", "program": "our DFT code", "energy_above_hull_meV_per_atom": 38, "magnetic_order": "none"}, "notes_on_the_results": {"notes": ["Within 1.5 eV of the Fermi level the density of states, per eV and atom and averaged over about 0.1 eV, is highest (2.04) at −1.45 eV. It stays above half of that from −2.78 to −1.07 eV, which reaches beyond those 1.5 eV. Within 1.5 eV of the Fermi level it is lowest (0.28) at +1.05 eV."]}, "run_times": {"this_property": ["Our DFT code, r²SCAN single point with density of states (11 atoms, 10×10×10 k-mesh, 18×18×18 k-mesh for the density of states): 81 s on 16 vCPUs (AMD EPYC)."]}}